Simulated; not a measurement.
{"formula": "LiSr2ReO6", "space_group": "Fm-3m", "property": "lattice thermal conductivity", "of": {"temperature_K": 300}, "method": {"name": "harmonic phonons by finite displacements in r²SCAN", "program": "Our DFT code for the forces and phonopy 4.13 for the interpolation, with our own scripts for the force constants and sums", "known_error": "In our tests of r²SCAN, 11 of 136 crystals with a measured structure had an imaginary mode, and in 7 crystals whose lowest mode was at 20i to 73i cm⁻¹, VASP's lay within 9 cm⁻¹ of it."}, "notes": ["The values leave out spin–orbit coupling.", "The remaining notes are on the crystal's structure and ground state.", "A real form can lie above another if it is made at high pressure or temperature. DFT can also misrank two forms, as r²SCAN puts rutile above anatase, and hcp Co above bcc.", "The gap in r²SCAN is typically 20 to 30% too narrow, by our tests."], "caution": "Some of these results are doubtful; see the notes after them.", "structure": {"cell": {"a": 7.848}, "sites": [["Li", "4a", 0, 0, 0], ["Sr", "8c", 0.25, 0.25, 0.25], ["Re", "4b", 0.5, 0.5, 0.5], ["O", "24e", 0.2618, 0, 0]], "relaxed_in": "r²SCAN", "starting_structure": "a calculated one from the Materials Project"}, "values": {"conductivity_W_per_m_K": null}, "ground_state": {"method": "r²SCAN", "program": "our DFT code", "energy_above_hull_meV_per_atom": 7, "magnetic_order": "none"}, "notes_on_the_results": {"notes": ["No conductivity was calculated, since the Boltzmann equation needs every phonon to be real.", "There are imaginary modes at 3 of the 6 wavevectors that were calculated. The lowest calculated mode is 112i cm⁻¹ at Γ. It has 100% of its kinetic energy on O. O moves furthest. So the crystal would distort at 0 K, unless zero-point motion prevents it. Heat can make such a structure stable, which harmonic phonons can't show.", "The remaining notes are on the crystal's structure and ground state.", "The crystal lies 7 meV per atom above another structure of this formula, one from the Materials Project in space group I4/m."]}, "run_times": {"this_property": ["Our DFT code, r²SCAN single point, 5 runs (10 atoms, 256 k-points): 5 to 26 s each on 4 vCPUs, summing to 79 s.", "Our DFT code, r²SCAN single point, 20 runs: from 11 s (20 atoms, 128 k-points) to 39 s (40 atoms, 64 k-points) on 16 vCPUs, summing to 7.7 min.", "Our DFT code, r²SCAN DFPT permittivity and Born charges with their ground state (10 atoms, 5×5×5 k-mesh, further k-points of its own for the field's response): 12 s on 4 vCPUs (AMD EPYC).", "phonopy, phonon spectrum and thermal properties from given force constants (10 atoms): 2 s on 4 vCPUs (Intel Xeon).", "phonopy, phonon density of states from given force constants (10 atoms): 2 s on 4 vCPUs (Intel Xeon).", "Together these used 2.2 vCPU-hours."]}}